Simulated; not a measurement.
{"material": "amorphous SiO₂/largely crystalline HfO₂ with an oxide layer of 75% Ba and 25% Rb", "family": "dipole layers between amorphous silica and largely crystalline hafnia", "design": {"dopant": "Ba", "codopant": "Rb", "share": 25}, "added_cations_1e14_per_cm2": {"Ba": 5.44, "Rb": 1.81}, "method": "Learned potentials made this structure. NEP89 quenched the two films, and PET-MAD relaxed them, and then, with every mass set to 25 u, melted the middle of the stack at 5000 K, held it at 3200 K for 4.5 ps, cooled it to 1400 K in 9 ps and then to 100 K, and relaxed it. r²SCAN at 500 eV (PAW, Γ point, dipole correction) then relaxed it for up to 12 steps, towards 0.12 eV/Å. Atoms tagged 0 stayed where the potentials put them, and those tagged 2 moved as one body. The undoped stacks' and crystalline oxides' values were calculated beforehand in the DFT code, with the same PAW files. A threshold shift is the vacuum step of a blank, which is the same stack with a layer of HfO₂, less this stack's.", "check_against_measurements": "This method missed its check: for six elements, differences between mean shifts were 0.32 V off, where 0.25 was allowed and predicting no change gives 0.44. That supports a large change's direction, and not its size. The other quantities are unchecked. No measured shift was compared for Ba. No measured shift was compared for Rb.", "limits": "There is no silicon channel, gate metal or fixed charge, and the layer was put at the interface by hand. The potentials have no explicit long-range electrostatics. PET-MAD's energies favour large dipoles more than r²SCAN's do, so it probably exaggerates differences between layers. The slab's free faces can set its gap. The melt's height is fixed by an assumed volume for each oxide, which the added thickness mostly repeats.", "note": "This is one small glass. Its step scatters from glass to glass by 0.6 to 1.2 V, depending on the layer, so only the mean of many is a prediction. A state's shares are as the DFT code divides it among the atoms, and another division would give other shares.", "zero_of_the_shifts": "The blank only adds HfO₂ to HfO₂, which should shift nothing, yet its vacuum step lies 0.26 ± 0.05 V from that of the stack with no layer, for an unknown cause. So the zero of these shifts is unsure by about that much, and those from the blank were mostly more negative than the measured ones.", "threshold_shift_of_all_cells_V": {"mean": -1.419, "standard_error": 0.091, "cells": 123, "mean_from_the_stack_with_no_layer": -1.155}, "r2SCAN": {"vacuum_step_hafnia_less_silica_eV": 0.673, "slab_gap_eV": 3.569, "highest_filled_state_shares": {"O": 0.93, "Si": 0.0, "Hf": 0.04, "Ba": 0.03, "Rb": 0.0}, "lowest_empty_state_shares": {"O": 0.69, "Si": 0.28, "Hf": 0.0, "Ba": 0.02, "Rb": 0.01}, "threshold_shift_V": -2.173, "largest_force_left_eV_per_angstrom": 0.038, "dopants": {"Ba": {"effective_coordination_number": 5.62, "oxygen_bond_angstrom": 2.679, "share_of_its_oxygens_on_Si": 0.55, "share_of_its_oxygens_on_Hf": 0.55}, "Rb": {"effective_coordination_number": 5.57, "oxygen_bond_angstrom": 2.941, "share_of_its_oxygens_on_Si": 0.73, "share_of_its_oxygens_on_Hf": 0.45}}, "Si_O_Si_bridges": 43, "oxygens_on_one_Si": 10, "O_O_bonds": 0}, "structure_from_the_learned_potentials": {"cell_angstrom": [10.5, 10.5, 30.0], "elements": "O Si O O O O Si O O O Si O O O Si O O Si O Si O Si O O O Si O Si Si O Si Si O O O O Si O O O O O Si O O O O O Si Si Si Si O O O O O O O O Si O O Si Si Si O O Si O Si O O Hf O Hf Hf Hf Hf O Hf O Hf Hf O O Hf O Hf O Hf O Hf O O Hf O O O Hf O Hf O O O O O O O O O O Hf O O O O O O O O O O O Hf Hf Hf O Hf O O Hf O O O O Hf O Hf O Hf O O O O O O Ba Ba Rb Ba Rb O O Ba Ba O O Ba", "tags": "010100001001101001000101011101000010001111011110110101011011111010010011112211221221121212112222111112212221122121222111122212211112121112222121111111111111111", "positions_angstrom": [[2.121, 7.28, 5.416], [6.614, 9.529, 9.802], [10.264, 1.556, 8.151], [4.72, 2.16, 14.849], [2.691, 8.242, 7.905], [8.355, 8.876, 6.97], [4.831, 10.38, 6.3], [0.05, 10.174, 6.19], [5.653, 1.892, 12.184], [6.27, 8.581, 8.538], [0.687, 0.964, 6.927], [0.68, 10.079, 10.411], [1.213, 2.247, 10.203], [10.127, 7.461, 5.787], [0.627, 8.554, 10.994], [0.096, 8.623, 8.203], [5.405, 4.219, 6.566], [6.242, 5.445, 10.116], [1.073, 3.748, 7.756], [0.381, 2.865, 8.91], [3.674, 9.359, 5.721], [8.557, 3.695, 10.77], [3.021, 3.514, 5.893], [6.499, 0.634, 10.006], [0.8, 4.905, 5.432], [1.511, 9.924, 13.618], [0.336, 10.325, 14.566], [4.982, 2.716, 13.413], [0.868, 6.426, 6.0], [4.029, 6.133, 13.731], [1.425, 3.586, 6.18], [3.498, 0.993, 8.522], [4.831, 1.484, 5.825], [4.603, 10.494, 7.892], [5.858, 8.965, 11.176], [6.742, 6.724, 6.809], [9.913, 8.779, 6.74], [4.023, 2.496, 8.124], [3.181, 0.618, 10.076], [9.898, 6.529, 15.194], [5.908, 8.642, 13.892], [7.07, 4.073, 10.14], [6.857, 8.356, 7.052], [5.929, 4.148, 13.562], [2.874, 9.352, 14.227], [9.653, 3.692, 9.562], [7.394, 6.608, 10.197], [1.055, 6.288, 7.618], [4.673, 5.002, 12.85], [8.345, 7.746, 10.816], [1.317, 7.613, 8.508], [6.725, 9.095, 12.642], [0.813, 2.128, 5.777], [8.175, 9.154, 10.042], [2.126, 0.716, 7.67], [3.761, 3.632, 12.714], [8.932, 4.089, 15.862], [6.137, 9.443, 6.056], [8.262, 2.151, 11.299], [1.686, 7.637, 10.104], [1.706, 0.811, 10.817], [8.096, 6.161, 17.077], [5.237, 5.629, 11.415], [5.452, 5.758, 7.179], [6.949, 1.245, 11.48], [3.242, 7.932, 6.388], [4.287, 6.706, 6.572], [7.395, 0.068, 12.536], [4.372, 2.923, 6.581], [5.309, 5.519, 8.786], [9.49, 5.6, 16.414], [9.908, 7.504, 10.836], [4.418, 2.056, 20.893], [7.757, 5.975, 19.124], [2.59, 3.397, 22.563], [4.341, 4.811, 23.049], [4.362, 5.892, 18.999], [9.388, 3.243, 20.49], [4.34, 10.058, 23.062], [6.095, 5.923, 22.769], [6.094, 8.447, 20.417], [9.589, 3.394, 22.567], [0.84, 4.809, 23.049], [2.609, 8.477, 20.382], [2.504, 7.074, 18.741], [2.59, 0.671, 22.766], [9.649, 8.468, 20.431], [4.339, 8.685, 24.534], [9.692, 2.842, 17.368], [7.836, 3.436, 24.522], [4.384, 0.624, 19.406], [7.792, 4.603, 20.948], [9.591, 2.143, 24.151], [2.59, 8.645, 22.579], [4.337, 3.439, 24.52], [0.841, 10.057, 23.062], [2.654, 4.528, 18.869], [8.931, 4.193, 18.779], [2.737, 1.778, 19.02], [0.97, 5.866, 19.237], [9.273, 9.614, 18.767], [7.842, 4.809, 23.052], [0.84, 6.243, 24.58], [7.879, 9.847, 20.939], [4.341, 1.0, 24.579], [6.087, 3.399, 22.565], [6.088, 8.646, 22.579], [0.798, 4.281, 20.732], [9.683, 6.847, 19.084], [0.841, 0.999, 24.581], [0.843, 3.438, 24.52], [3.196, 9.602, 18.698], [2.591, 7.39, 24.158], [4.322, 4.579, 20.835], [7.846, 6.243, 24.582], [9.59, 0.666, 22.771], [6.092, 0.672, 22.768], [0.961, 7.208, 20.759], [10.103, 1.904, 19.21], [7.773, 2.009, 20.561], [0.879, 9.725, 20.831], [9.592, 5.921, 22.765], [9.588, 8.643, 22.578], [4.34, 6.244, 24.578], [6.074, 3.219, 20.436], [7.839, 10.057, 23.064], [6.091, 2.147, 24.15], [0.327, 5.17, 17.301], [2.758, 3.227, 20.394], [0.81, 2.325, 16.485], [7.802, 7.348, 20.648], [2.591, 2.148, 24.148], [4.357, 9.842, 20.981], [2.589, 5.923, 22.764], [6.145, 9.896, 18.938], [5.898, 1.914, 18.78], [7.849, 0.529, 19.119], [7.841, 0.998, 24.584], [9.592, 7.389, 24.158], [0.841, 8.684, 24.534], [6.092, 7.392, 24.16], [6.065, 7.158, 18.766], [7.836, 8.683, 24.536], [4.37, 5.694, 16.994], [8.274, 1.439, 17.258], [8.992, 4.567, 11.999], [7.938, 8.009, 12.379], [3.663, 8.04, 12.153], [2.522, 4.171, 16.084], [8.762, 9.023, 15.908], [6.283, 3.4, 16.66], [10.089, 2.309, 13.715], [4.327, 7.327, 20.577], [1.85, 0.668, 12.429], [1.068, 0.119, 17.785], [7.976, 5.821, 13.802], [1.091, 8.65, 12.523], [6.081, 4.606, 18.948], [4.384, 8.062, 16.049]]}, "structure_after_r2SCAN": {"cell_angstrom": [10.5, 10.5, 30.0], "elements": "O Si O O O O Si O O O Si O O O Si O O Si O Si O Si O O O Si O Si Si O Si Si O O O O Si O O O O O Si O O O O O Si Si Si Si O O O O O O O O Si O O Si Si Si O O Si O Si O O Hf O Hf Hf Hf Hf O Hf O Hf Hf O O Hf O Hf O Hf O Hf O O Hf O O O Hf O Hf O O O O O O O O O O Hf O O O O O O O O O O O Hf Hf Hf O Hf O O Hf O O O O Hf O Hf O Hf O O O O O O Ba Ba Rb Ba Rb O O Ba Ba O O Ba", "tags": "010100001001101001000101011101000010001111011110110101011011111010010011112211221221121212112222111112212221122121222111122212211112121112222121111111111111111", "positions_angstrom": [[2.121, 7.28, 5.416], [6.683, 9.496, 9.799], [10.264, 1.556, 8.151], [4.941, 2.061, 14.799], [2.691, 8.242, 7.905], [8.355, 8.876, 6.97], [4.831, 10.38, 6.3], [0.05, 10.174, 6.19], [5.774, 1.805, 12.118], [6.27, 8.581, 8.538], [0.687, 0.964, 6.927], [0.724, 10.072, 10.393], [1.244, 2.243, 10.174], [10.127, 7.461, 5.787], [0.682, 8.554, 11.013], [0.096, 8.623, 8.203], [5.405, 4.219, 6.566], [6.293, 5.393, 10.071], [1.073, 3.748, 7.756], [0.381, 2.865, 8.91], [3.674, 9.359, 5.721], [8.553, 3.724, 10.757], [3.021, 3.514, 5.893], [6.651, 0.605, 9.954], [0.8, 4.905, 5.432], [1.584, 10.01, 13.596], [0.426, 10.498, 14.517], [5.11, 2.614, 13.352], [0.868, 6.426, 6.0], [3.995, 5.965, 13.615], [1.425, 3.586, 6.18], [3.498, 0.993, 8.522], [4.831, 1.484, 5.825], [4.603, 10.494, 7.892], [5.892, 8.964, 11.154], [6.742, 6.724, 6.809], [9.913, 8.779, 6.74], [4.023, 2.496, 8.124], [3.215, 0.622, 10.063], [10.185, 6.661, 14.68], [5.98, 8.641, 13.85], [7.09, 4.002, 10.023], [6.857, 8.356, 7.052], [5.997, 4.081, 13.469], [2.943, 9.457, 14.231], [9.695, 3.725, 9.579], [7.452, 6.547, 10.099], [1.055, 6.288, 7.618], [4.716, 4.88, 12.745], [8.406, 7.651, 10.78], [1.317, 7.613, 8.508], [6.792, 9.068, 12.589], [0.813, 2.128, 5.777], [8.229, 9.057, 9.999], [2.126, 0.716, 7.67], [3.853, 3.474, 12.64], [9.39, 4.258, 15.564], [6.137, 9.443, 6.056], [8.369, 2.165, 11.286], [1.722, 7.644, 10.091], [1.742, 0.806, 10.791], [8.618, 6.357, 16.73], [5.301, 5.562, 11.36], [5.452, 5.758, 7.179], [7.096, 1.202, 11.437], [3.242, 7.932, 6.388], [4.287, 6.706, 6.572], [7.54, 0.001, 12.46], [4.372, 2.923, 6.581], [5.309, 5.519, 8.786], [9.988, 5.798, 15.996], [9.978, 7.484, 10.848], [4.927, 2.226, 20.536], [8.304, 6.158, 18.783], [3.116, 3.582, 22.19], [4.866, 4.996, 22.676], [4.912, 6.022, 18.675], [9.944, 3.434, 20.133], [4.866, 10.243, 22.689], [6.62, 6.108, 22.396], [6.606, 8.616, 20.059], [10.114, 3.578, 22.194], [1.366, 4.993, 22.676], [3.118, 8.649, 20.017], [3.033, 7.26, 18.325], [3.115, 0.856, 22.393], [10.167, 8.67, 20.06], [4.864, 8.869, 24.161], [10.179, 3.015, 17.035], [8.362, 3.62, 24.149], [4.873, 0.813, 19.05], [8.329, 4.78, 20.565], [10.116, 2.327, 23.778], [3.115, 8.83, 22.206], [4.862, 3.624, 24.147], [1.367, 10.241, 22.689], [3.163, 4.718, 18.512], [9.597, 4.449, 18.435], [3.252, 1.976, 18.644], [1.478, 6.061, 18.843], [9.765, 9.82, 18.408], [8.368, 4.994, 22.679], [1.365, 6.428, 24.207], [8.366, 10.035, 20.559], [4.866, 1.185, 24.206], [6.613, 3.583, 22.192], [6.613, 8.831, 22.206], [1.334, 4.489, 20.375], [10.205, 7.081, 18.716], [1.366, 1.184, 24.208], [1.368, 3.622, 24.147], [3.698, 9.786, 18.306], [3.116, 7.575, 23.785], [4.856, 4.736, 20.452], [8.371, 6.427, 24.21], [10.116, 0.85, 22.398], [6.618, 0.856, 22.396], [1.5, 7.381, 20.371], [10.678, 2.116, 18.849], [8.317, 2.205, 20.18], [1.405, 9.911, 20.437], [10.117, 6.106, 22.392], [10.114, 8.827, 22.204], [4.866, 6.429, 24.205], [6.605, 3.381, 20.098], [8.364, 10.241, 22.691], [6.616, 2.332, 23.776], [0.874, 5.5, 16.838], [3.266, 3.409, 20.037], [1.271, 2.527, 16.103], [8.327, 7.534, 20.29], [3.117, 2.332, 23.775], [4.867, 10.009, 20.596], [3.114, 6.108, 22.391], [6.634, 10.042, 18.54], [6.417, 2.058, 18.449], [8.316, 0.7, 18.783], [8.366, 1.182, 24.211], [10.117, 7.574, 23.785], [1.366, 8.869, 24.161], [6.618, 7.577, 23.787], [6.588, 7.317, 18.424], [8.361, 8.868, 24.163], [4.959, 5.833, 16.669], [8.743, 1.648, 16.936], [8.853, 4.695, 11.948], [7.943, 7.927, 12.315], [3.71, 8.006, 12.287], [3.037, 4.334, 15.826], [8.941, 9.148, 15.748], [6.728, 3.448, 16.369], [10.594, 2.666, 13.471], [4.834, 7.49, 20.202], [1.932, 0.706, 12.386], [1.527, 0.296, 17.375], [7.891, 5.934, 13.934], [1.154, 8.713, 12.529], [6.647, 4.747, 18.588], [4.608, 8.368, 16.195]]}, "run_times": ["melt and quench of 2 cells with the learned potential PET-MAD, 64 runs (159 atoms): 1,761 to 6,635 s each on 4 vCPUs (AMD EPYC, Intel Xeon).", "r²SCAN relaxation, 123 runs (159 atoms): 126 to 4,817 s each on 16 vCPUs (AMD EPYC, Intel Xeon).", "HSE06 single point, 4 runs (159 atoms): 655 to 1,001 s each on 16 vCPUs (Intel Xeon)."]}